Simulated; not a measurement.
{"formula": "TaSiAs", "space_group": "P4/nmm", "property": "surface energy and work function", "of": {"face": "(1 0 0)", "termination": "TaSiAs, with TaSiAs at 1.75 Å beneath it as cut"}, "method": {"name": "r²SCAN on a slab", "program": "dft", "known_error": "In our r²SCAN tests, work functions were 0.2 eV too low on average and up to 0.7 (37 faces of 16 crystals), and five elements' mean surface energies within 21% of measurement; compounds' are untested."}, "notes": ["The surface stress is rough: in our test on one face of a metal, it went from 0.8 to 1.9 N/m with the mesh and the thickness.", "The cut breaks 14.5 Ta–As (2.69 Å), 7.3 Si–Si (2.48 Å), 7.3 Ta–Si (2.66 Å) and 7.3 Ta–Ta (3.50 Å) bonds per nm², besides 7.3 As–As (3.05 Å) contacts, for the two new faces together.", "The slab is bare and stoichiometric. A learned potential (PET-OMat) chose its cut and starting positions, from which r²SCAN relaxed it. A reconstruction may have been missed, and no other thickness was tried.", "The values leave out spin–orbit coupling."], "structure": {"origin_choice": 2, "cell": {"a": 3.502, "c": 7.869}, "sites": [["Ta", "2c", 0.25, 0.25, 0.2546], ["Si", "2a", 0.75, 0.25, 0], ["As", "2c", 0.25, 0.25, 0.6126]], "relaxed_in": "r²SCAN", "starting_structure": "a measured one from the Crystallography Open Database", "slab": {"atoms": 24, "thickness_A": 14.0, "surface_cell": {"a": 3.5, "b": 7.87, "gamma": 90.0}}}, "values": {"surface_energy_J_per_m2": 2.02, "work_function_eV": 4.52, "tensile_surface_stress_averaged_over_directions_N_per_m": 0.9, "outer_atoms_move_out_from_slab_middle_A": {"Ta": -0.21, "Si": 0.0, "As": -0.09}}, "ground_state": {"method": "r²SCAN", "program": "dft", "energy_above_hull_meV_per_atom": 0, "magnetic_order": "none"}, "notes_on_the_results": {"notes": ["Another cut of this face gives 2.08 J/m²."]}, "run_times": {"this_property": ["The learned potential PET-OMat, first guess at the structure, which DFT may not use (6 atoms): 10 s on 4 vCPUs (Intel Xeon).", "The learned potential PET-OMat, screening and relaxations of candidate slabs, 3 runs (at most 112 atoms): from 28 s (1 face) to 74 s (12 faces) on 16 vCPUs, summing to 2.4 min.", "r²SCAN relaxation in a fixed cell (12 atoms, 121 k-points, cell with vacuum, 4 steps): 19 s on 4 vCPUs (Intel Xeon 6975P-C).", "r²SCAN relaxation in a fixed cell, 3 runs (cell with vacuum): from 34 s (24 atoms, 55 k-points, 5 steps) to 93 s (48 atoms, 33 k-points, 6 steps) on 16 vCPUs (AMD EPYC), summing to 2.7 min.", "r²SCAN single point, 4 runs: from 11 s (6 atoms, 2,304 k-points) to 41 s (6 atoms, 2,352 k-points) on 4 vCPUs, summing to 1.8 min.", "r²SCAN single point, 4 runs: from 16 s (12 atoms, 1,216 k-points) to 2.2 min (48 atoms, 64 k-points, cell with vacuum) on 16 vCPUs (AMD EPYC), summing to 3.6 min.", "Together these used 2.5 vCPU-hours.", "These runs were for 4 cuts of its faces together."]}}